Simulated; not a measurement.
{"formula": "Zn2In2S5", "space_group": "R3m", "property": "relaxed structure and formation energy", "method": {"name": "r²SCAN+rVV10", "program": "dft", "known_error": "On layered crystals in our tests, it missed measured formation enthalpies by 0.08 eV per atom and volumes by 1.9% on average. Its competing phases and elements may have used any of our builds. Put on one zero, their energies agreed within 0.13 meV per atom in nine of ten, but about one magnetic run in fifty ended in another state."}, "notes": ["A learned potential took the relaxation's first steps, and DFT finished it. No distortion of lower symmetry was looked for, except any that an order of spins or orbitals brings, so the crystal may be unstable against one.", "The hull is built from a list of measured and predicted phases of these elements, in the same method. Most of those were relaxed by a learned potential and then loosely by DFT, which in a few left the potential's cell as it was.", "A label such as Zn1 counts that element's sites, in the structure's order.", "The formation energy is relative to hcp Zn, fcc In and orthorhombic S₈."], "caution": "Some of these results are doubtful; see the notes after them.", "values": {"formation_energy_eV_per_atom": -0.782, "energy_above_hull_meV_per_atom": 86, "cohesive_energy_eV_per_atom": 3.45, "band_gap_eV": 0.37, "gap_is_direct": true, "least_direct_gap_eV": 0.37, "density_g_per_cm3": 4.41, "volume_Å3_per_atom": 21.79, "magnetic_order": "none", "dimensions_of_bonding": 2, "is_polar": true, "nearest_neighbours_Å": {"Zn–S": 2.23, "In–S": 2.45}, "neighbours": {"Zn1 and Zn2": "4 S at 2.23 to 2.47 Å [ZnS₄ tetrahedron, angles 106 to 113°]", "In1": "4 S (3 at 2.45 and 1 at 2.49 Å) [InS₄ tetrahedron, angles 104 to 115°]", "In2": "6 S (3 at 2.58 and 3 at 2.68 Å) [InS₆ octahedron, angles 85 to 97°]", "S1": "3 In at 2.45 Å", "S2 and S5": "1 Zn at 2.23 to 2.47 Å and 3 In at 2.58 to 2.68 Å", "S3": "3 Zn at 2.39 Å and 1 In at 2.49 Å", "S4": "3 Zn at 2.32 Å"}, "shortest_distances_of_other_pairs_Å": {"Zn–Zn": 3.86, "In–In": 3.86}, "lowest_mixture_of_other_formulas": [{"formula": "ZnIn2S4", "space_group": "Fd-3m", "share_of_atoms": 0.778, "formation_energy_eV_per_atom": -0.838, "structure_is_from": "the Materials Project"}, {"formula": "ZnS", "space_group": "F-43m", "share_of_atoms": 0.222, "formation_energy_eV_per_atom": -0.973, "structure_is_from": "the Materials Project"}], "energy_above_that_mixture_meV_per_atom": 86}, "measured": ["Measured: band gap 2.62 eV (IIIa, 300 K, direct, E perpendicular to c, reflection).", "Measured: band gap 2.7 eV (IIIa, 300 K, direct, E perpendicular to c, absorption).", "Measured: band gap 2.5 eV (IIIa, 300 K, direct, E perpendicular to c, reflection).", "Measured: volume 22.00 Å³/atom (diffraction)."], "structure": {"cell": {"a": 3.864, "c": 45.492}, "sites": [["Zn", "3a", 0, 0, 0], ["Zn", "3a", 0, 0, 0.1691], ["In", "3a", 0, 0, 0.407], ["In", "3a", 0, 0, 0.585], ["S", "3a", 0, 0, 0.0961], ["S", "3a", 0, 0, 0.2233], ["S", "3a", 0, 0, 0.3522], ["S", "3a", 0, 0, 0.4886], ["S", "3a", 0, 0, 0.951]], "relaxed_in": "r²SCAN+rVV10", "before_relaxation": {"source": "a calculated one from the Materials Project", "space_group": "R3m", "cell": {"a": 3.922, "c": 46.897}, "sites": [["Zn", "3a", 0, 0, 0], ["Zn", "3a", 0, 0, 0.1711], ["In", "3a", 0, 0, 0.4051], ["In", "3a", 0, 0, 0.5868], ["S", "3a", 0, 0, 0.094], ["S", "3a", 0, 0, 0.2259], ["S", "3a", 0, 0, 0.3517], ["S", "3a", 0, 0, 0.4911], ["S", "3a", 0, 0, 0.9521]]}}, "notes_on_the_results": {"notes": ["With a gap as narrow as this crystal's, r²SCAN+rVV10 can put the wrong valley lowest, as it does in Ge.", "Through its 4 S, Zn1 shares corners with 6 Zn (Zn–S–Zn 108°) and 6 In. Through its 4 S, Zn2 shares corners with 6 Zn (Zn–S–Zn 113°) and 3 In. Through its 4 S, In1 shares corners with 3 Zn and 6 In (In–S–In 104°). Through its 6 S, In2 shares edges with 6 In, and corners with 6 Zn.", "The strongest bonds, judged by their lengths, form layers, and the shortest contact between those is Zn–S at 3.32 Å.", "Another structure of this formula, one from the Materials Project in space group P6_3mc, lies 1 meV per atom below the crystal, which counts as a tie, and has nearly the same volume.", "The relaxed crystal is itself among the listed phases, one from the Materials Project, and the Materials Project or the COD lists a sample in its space group.", "No moments survive from a start with parallel spins.", "The band gap is direct, at Γ. The valence bands are as high at the zone-boundary point k = (0, 0, 1.5), to within 0.01 eV. Here k is in the reciprocal axes of the conventional cell.", "In r²SCAN+rVV10, a gap as narrow as this crystal's is often half the real one, or less."]}, "run_times": {"relaxation_and_ground_state": ["r²SCAN+rVV10 single point, 4 runs (9 atoms): from 7 s (100 k-points, light settings) to 11 s (200 k-points) on 4 vCPUs, summing to 39 s.", "r²SCAN+rVV10 relaxation, 2 runs (9 atoms): 7 s (200 k-points, 2 steps) and 13 s (121 k-points, 8 steps) on 16 vCPUs (AMD EPYC).", "r²SCAN+rVV10 single point with band energies (9 atoms, 128 k-points, bands at 88 k-points): 7 s on 16 vCPUs (AMD EPYC).", "r²SCAN+rVV10 single point with band energies (9 atoms, 128 k-points, bands at 13 k-points): 8 s on 4 vCPUs (AMD EPYC).", "Together these used 10 vCPU-minutes."]}}